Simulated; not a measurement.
{"property": "core-level binding energies and their shifts (XPS)", "surface": "α-quartz SiO₂(10-10) with 7.6 vicinal silanols per nm²", "species": "What this step leaves on the surface.", "step": "First ligand exchange, on α-quartz SiO₂(10-10) with 7.6 vicinal silanols per nm²: WF₆ binds at O–H and loses F as HF", "equation": "O–H* + WF₆ → O–WF₅* + HF", "notation": "A star marks what is bound to the surface.", "molecules": ["WF₆, tungsten hexafluoride", "HF, hydrogen fluoride"], "structure_from": "r²SCAN+rVV10 in our DFT code relaxed it, after a search with a learned potential. In that functional the step's energy is +0.19 eV, where a negative one is downhill. That doesn't show that the step occurs, and the product may have lower forms.", "series": ["Core levels after a step on several surfaces: WF₆ binds at X–H and loses F as HF, changing the surface"], "slab": "The slab was cut from the bulk crystal, with six planes of Si. Its lowest layers are held at the bulk's places, and their cut bonds are capped with OH. Its top was annealed with the learned potential PET-MAD-S 1.6, and r²SCAN+rVV10 then chose among several forms. Here its cell has 30 Si, 70 O, 19 H, W and 5 F in all, on 1.31 nm², which makes 0.76 of the added species per nm².", "definition": "A binding energy is the energy that takes one electron out of that atom's core shell, with the other electrons relaxed and the nuclei held, as in the main line of an X-ray photoelectron spectrum (XPS). It counts from the clean face's vacuum level, with the substrate's own lines held where they are on the clean face, as spectra are aligned in practice. A measured spectrum counts from the sample's Fermi level, and so lies several eV lower, so it's the distances between the lines here, the substrate's included, that compare with one. A shift is this line less the other, so that a positive one is a higher binding energy. Its initial-state part is the change in the depth of the shell's Kohn–Sham level without a hole, and its final-state part is the rest, which is negative where the hole is better screened. Satellites, multiplets and vibrations are left out.", "method": "Plane-wave PAW DFT in VASP 6.6.1, in r²SCAN, HSE06 and PBEsol, all on that one structure, with a cutoff of 450 eV, real-space projectors, Gaussian smearing of 0.05 eV, the Γ point, and the Coulomb kernel cut off across the vacuum. The PAW files are Si_GW, O, H, W_sv_GW and F. Each energy is the difference of two self-consistent total energies, with and without the hole (ΔSCF). The hole is spherical and has no spin, and the rest of the core is frozen. The runs have no spin. The electron leaves the slab. Our own classical correction turns the thin slab, with a hole in every cell, into a thick solid with one hole. It treats the hole as a charge in a layered dielectric (after Komsa and Pasquarello, Phys. Rev. Lett. 110, 095505, 2013), whose permittivity is the slab's own answer to a field in r²SCAN. With a hole the bands' fillings are held, with few or no empty bands, so VASP's warnings of too few bands and of their order are expected. The energy is minimised until a step gains under 3 meV, or for at most 16 steps (twice, if those still gain over 30), in PBEsol from the ground state's orbitals, and then in each other functional from the last one's. That aims at the state which grows out of the ground state, though where the hole pulls an empty level down, electrons can drift into it. Charges are Bader's, from critic2, and count the hole's own. They're only a rough guide to a shift, since a hole makes its atom's basin swell, and the border between two atoms of one element moves easily. So a species' gain of Bader electrons overstates what the hole draws from the slab, most of all where its atom is bonded to the surface. A bond here is a distance within about 0.4 Å of the sum of two covalent radii.", "scale": "The calculation gives only differences, so each functional is made to match one measured line of each element, which no shift depends on: W 4f7/2 at 31.4 eV from the Fermi level in tungsten (as given by the X-Ray Data Booklet), with HSE06 made to match r²SCAN on a smaller cell of it; F 1s at 694.31 eV in HF gas (as given by Beach, 1985); O 1s at 539.9 eV in H2O gas (as given by Ozaki et al., 2016); Si 2p3/2 at 107.1 eV in SiH4 gas (our estimate from the 107.3 eV that Ozaki et al., 2016 give for Si 2p, which we take for the doublet's centre).", "known_errors": "Our lab check was on OH, water and small molecules on oxides, half of them on TiO₂. r²SCAN missed 14 measured shifts between two lines of one element in one sample by 0.30 eV on average, or 11% of their mean size (HSE06 by 0.31 eV and PBEsol by 0.29 eV), and by 1.1 at most, and had the right sign in 14 of the 14 of 0.2 eV or more. It missed 4 distances between lines of unlike elements by 0.34 eV on average, or 0.16% (HSE06 by 0.26 eV and PBEsol by 0.53 eV), and by 0.5 at most. That met our own marks. It had no case like this one, with such a species on this sort of substrate, so these values' errors may be larger. A transition metal's own line in a compound is less sure: r²SCAN missed 6 measured shifts of Ti, Cr, Fe and Co between gases by 0.45 eV on average, or 18% (HSE06 by 0.30 eV). The scale of W is set in a metallic crystal, and carries over to other materials less well. On such scales r²SCAN's binding energies of gases were off from measurements by -0.1 to +0.1 eV for Sn, -1.2 to -0.3 eV for Ti, -1.1 to -0.3 eV for Cr, +0.3 to +0.4 eV for Fe and +0.2 to +0.9 eV for Co (at most 0.3%), and no other element was tested. A distance between such a line and another element's has that error too, and shifts between like compounds should be surer. On the molecules by which we chose the PAW files, r²SCAN's shifts differed on average from those of all-electron PySCF, whose whole core relaxes, by 0.07 eV for W (1%; 4 molecules; 0.03 eV in the final-state part alone), 0.03 eV for F (3%; 8 molecules; 0.01 eV in the final-state part alone), 0.03 eV for O (2%; 8 molecules; 0.05 eV in the final-state part alone) and 0.18 eV for Si (7%; 6 molecules; 0.11 eV in the final-state part alone). In tests on a few insulators and semiconductors, a line moved by 0.03 eV on average and 0.16 at most with the holes twice as far apart, at the same coverage (21 holes, in PBEsol); by 0.03 eV on average and 0.10 at most with a thicker slab (9 holes, in PBEsol); by 0.01 eV on average and 0.08 at most with a finer k-mesh (15 holes, in PBEsol); by 0.03 eV on average and 0.13 at most with a cutoff of 600 eV and exact projectors (9 holes, in r²SCAN). Between our thin slabs of one compound, the distance of the substrate's own lines from each other varies by up to about 0.4 eV (0.7 in SrTiO₃). No shift of a surface species from a free molecule was checked against measurements, and such a one also has the error of the face's vacuum level. The lines are for this coverage, and include the field of the species in the other cells. In three PBEsol tests outside metals, a quarter of the coverage moved a line by 0.14 to 0.37 eV, or 14 to 27% of the species' change to the vacuum level. A line also depends on its structure: bonds 0.02 Å shorter moved one molecule's Hf 4f by 0.22 eV.", "substrate": {"about": "Its own lines are of a hole on one atom near the clean slab's middle, which is only 5 Å under its outermost atoms, moved by their initial-state shifts to the mean of that element's atoms there.", "binding_energy_eV": {"Si 2p3/2": {"r²SCAN": 108.79, "HSE06": 108.83, "PBEsol": 108.53}, "O 1s": {"r²SCAN": 538.12, "HSE06": 538.09, "PBEsol": 538.08}}, "electronic_permittivity_in_the_slab's_middle_in_r²SCAN": 2.4, "change_of_the_vacuum_level_from_the_clean_face's_in_r²SCAN_eV": 0.25}, "lines": [{"line": "W 4f7/2", "atom": "W1", "which_is": "W in F5W, bonded to 5 F, and to O of the surface", "atoms_like_it_with_itself": 1, "bond_lengths_ang": {"F": [1.84, 1.84, 1.85, 1.86, 1.88], "surface O": [1.84]}, "height_over_the_clean_face's_outermost_heavy_atom_ang": 1.8, "doubt": "Its energy was slow to settle, probably as electrons drifted into a level that the hole pulls down. So every functional's value may include some or all of that transfer, and a measured line may be split, or lie higher. The functionals differ by over 1 eV, which is far more than usual.", "binding_energy_eV": {"r²SCAN": 43.95, "HSE06": 44.6, "PBEsol": 43.32}, "shifts": [{"from": "free WF6's W bonded to 6 F", "eV": {"r²SCAN": -1.92, "HSE06": -1.85, "PBEsol": -1.86}, "initial-state_part_in_r²SCAN_eV": -0.52, "final-state_part_in_r²SCAN_eV": -1.4}], "in_r²SCAN": {"bader_charge_without_and_with_the_hole_e": [3.38, 3.22], "species'_gain_of_bader_electrons_with_the_hole": 0.47, "correction_for_the_hole's_images_already_included_eV": 2.62}}, {"line": "F 1s", "atom": "F2", "which_is": "F in F5W, bonded to W", "atoms_like_it_with_itself": 5, "bond_lengths_ang": {"W": [1.88]}, "hydrogen_bonds": ["accepted from O, 1.92 Å from the H"], "height_over_the_clean_face's_outermost_heavy_atom_ang": 1.5, "binding_energy_eV": {"r²SCAN": 692.13, "HSE06": 692.17, "PBEsol": 692.04}, "shifts": [{"from": "free WF6's F bonded to W", "eV": {"r²SCAN": -1.27, "HSE06": -1.28, "PBEsol": -1.3}, "initial-state_part_in_r²SCAN_eV": -0.39, "final-state_part_in_r²SCAN_eV": -0.88}], "in_r²SCAN": {"bader_charge_without_and_with_the_hole_e": [-0.63, 0.04], "species'_gain_of_bader_electrons_with_the_hole": 0.17, "range_of_the_like_atoms'_initial-state_shifts_from_this_one_eV": [-0.34, 0.12], "correction_for_the_hole's_images_already_included_eV": 2.67}}, {"line": "O 1s", "atom": "O3", "which_is": "surface O bonded to Si, and to W of the species", "atoms_like_it_with_itself": 1, "bond_lengths_ang": {"Si": [1.65], "species W": [1.84]}, "height_over_the_clean_face's_outermost_heavy_atom_ang": 0.1, "binding_energy_eV": {"r²SCAN": 538.57, "HSE06": 538.64, "PBEsol": 538.53}, "shifts": [{"from": "the substrate's own line", "eV": {"r²SCAN": 0.46, "HSE06": 0.55, "PBEsol": 0.45}, "initial-state_part_in_r²SCAN_eV": 1.13, "final-state_part_in_r²SCAN_eV": -0.67}], "in_r²SCAN": {"bader_charge_without_and_with_the_hole_e": [-1.27, -0.78], "correction_for_the_hole's_images_already_included_eV": 2.6}}], "agreement_of_the_functionals": {"shifts_whose_sign_they_agree_on": 3, "shifts_whose_sign_they_disagree_on": 0, "their_mean_span": "0.07 eV, or 6% of the shifts' mean size"}, "clean_face's_top_atoms'_binding_energies_in_r²SCAN_eV": ["O bonded to H and Si, 0.0 Å deep: 538.27", "O bonded to H and Si, 0.3 Å deep: 538.90", "O bonded to 2 Si, 1.1 Å deep: 538.25", "O bonded to 2 Si, 1.6 Å deep: 538.41", "O bonded to 2 Si, 2.6 Å deep: 538.11"], "structure": {"about": "In Å, with z along the outward normal. The atoms with lines are numbered, and the rest of the species and the slab's nearest atoms follow.", "cell_ang": [[11.121, 0.0, 0.0], [0.937, 11.766, 0.0], [0.0, 0.0, 23.0]], "atoms": ["W1 0.00 0.00 0.00", "F2 1.30 1.30 -0.39", "O3 -0.36 -0.19 -1.79", "F 1.34 -1.27 -0.13", "F -1.27 1.30 0.28", "F -1.21 -1.32 0.45", "F 0.48 0.14 1.78", "Si -0.24 -0.94 -3.25", "H 2.72 0.60 -1.46", "O 0.81 -2.12 -3.01", "H -2.04 2.60 -1.87", "O -1.68 -1.56 -3.62", "O 0.33 0.09 -4.35", "O -1.16 2.46 -2.25", "O 3.16 0.14 -2.19", "H 3.75 -1.47 -1.84", "O -3.42 0.25 -2.96", "O 4.17 -2.35 -1.84", "Si -3.26 -1.29 -3.39"]}, "run_times": ["the ground state of a slab in VASP, in PBEsol and then r²SCAN and then HSE06, with its answer to a field (125 atoms): 1,214 s on 16 vCPUs (AMD EPYC).", "a core hole of a slab in VASP, in PBEsol and then r²SCAN and then HSE06, 3 runs (125 atoms): 969 to 1,679 s each on 16 vCPUs (AMD EPYC, Intel Xeon)."]}